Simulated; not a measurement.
{"formula": "La2MnPd4Ge3", "space_group": "P-4m2", "property": "electric field gradients and quadrupole couplings", "method": {"name": "r²SCAN", "program": "our DFT code", "known_error": "In our tests on 74 crystals, none a known magnet or with a U, 83 quadrupole couplings lay typically 10% from the measured ones, but small ones can be far off, and in four salts with nearly degenerate d orbitals Fe's Mössbauer splittings were mostly 1.6 to 3 times too large."}, "notes": ["The gradients are for atoms at rest. Vzz is the tensor's principal value of largest size. A coupling is the size of eQVzz/h, for the isotope's tabulated quadrupole moment Q (Stone, IAEA, INDC(NDS)-0833, 2021). A site's number counts its element's sites in the structure's order.", "The gradients are those of the magnetic state, whose order, uneven filling of the orbitals or slight distortion can give a site a gradient or an asymmetry that the structure's symmetry forbids. Where it makes a site's atoms differ, the largest is given. An NQR line leaves out the hyperfine field of that order, which would split it.", "The remaining notes are on the crystal's structure and ground state.", "r²SCAN can give a metal moments that are too large, or that the real one lacks, and can choose the wrong order."], "caution": "Some of these results are doubtful; see the notes after them.", "values": {"sites": {"La": {"Vzz_1e21_V_per_m2": -3.07, "asymmetry": 0.8, "isotope": "139La", "quadrupole_coupling_size_MHz": 15.3, "highest_NQR_line_MHz": 3.06}, "Mn": {"Vzz_1e21_V_per_m2": 3.67, "asymmetry": 0.0, "Vzz_axis": "along c", "isotope": "55Mn", "quadrupole_coupling_size_MHz": 29.3, "highest_NQR_line_MHz": 8.78}, "Pd1": {"Vzz_1e21_V_per_m2": 1.9, "asymmetry": 0.0, "isotope": "105Pd", "quadrupole_coupling_size_MHz": 30.3, "highest_NQR_line_MHz": 9.08}, "Pd2": {"Vzz_1e21_V_per_m2": 2.73, "asymmetry": 0.0, "isotope": "105Pd", "quadrupole_coupling_size_MHz": 43.6, "highest_NQR_line_MHz": 13.1}, "Pd3": {"Vzz_1e21_V_per_m2": 11.2, "asymmetry": 0.52, "isotope": "105Pd", "quadrupole_coupling_size_MHz": 179, "highest_NQR_line_MHz": 51.3}, "Ge1": {"Vzz_1e21_V_per_m2": -1.07, "asymmetry": 0.0, "isotope": "73Ge", "quadrupole_coupling_size_MHz": 5.06, "highest_NQR_line_MHz": 0.843}, "Ge2": {"Vzz_1e21_V_per_m2": 0.77, "asymmetry": 0.88, "isotope": "73Ge", "quadrupole_coupling_size_MHz": 3.63, "highest_NQR_line_MHz": 0.565}}}, "structure": {"cell": {"a": 4.368, "c": 10.249}, "sites": [["La", "2g", 0, 0.5, 0.2534], ["Mn", "1a", 0, 0, 0], ["Pd", "1c", 0.5, 0.5, 0.5], ["Pd", "1d", 0, 0, 0.5], ["Pd", "2g", 0, 0.5, 0.8697], ["Ge", "1b", 0.5, 0.5, 0], ["Ge", "2g", 0, 0.5, 0.6271]], "relaxed_in": "r²SCAN", "starting_structure": "a calculated one from the Alexandria database"}, "ground_state": {"method": "r²SCAN", "program": "our DFT code", "energy_above_hull_meV_per_atom": 40, "magnetic_order": "antiferromagnetic"}, "notes_on_the_results": {"notes": ["By Löwdin's projections, Mn's d orbitals hold 5.44 electrons, and dxy + dx²−y² − (dxz + dyz)/2 − dz² is +0.03, with z along the axis of Vzz. These counts move charge from anions to cations, so they compare only between sites with like neighbours, and to about 0.03 electron. A positive imbalance makes Vzz more positive, but uneven p orbitals, which aren't counted, often outweigh it.", "The gradient at Pd1, Pd2 and Pd3 is what is left of large parts that cancel. In our repeats of gradients over 0.3 × 10²¹ V/m² that passed our other checks, our DFT code's and VASP's sizes differed by over a quarter at 3 of 36 sites of Pd and 12 of 55 of Pt.", "At La, Pd1, Pd2, Pd3, Ge1 and Ge2, a coarser mesh of k-points may change the gradient by up to a quarter, or by 0.04 × 10²¹ V/m² where it is small.", "Where the asymmetry is near 1, Vzz's sign and axis say little."]}, "run_times": {"this_property": ["Our DFT code, r²SCAN single point with electric field gradients, 2 runs (20 atoms, spin-polarised): 51 s (243 k-points) and 71 s (512 k-points) on 16 vCPUs (AMD EPYC).", "Our DFT code, r²SCAN single point (20 atoms, 243 k-points, spin-polarised): 46 s on 16 vCPUs (AMD EPYC).", "Together these used 45 vCPU-minutes."]}}